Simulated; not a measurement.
{"formula": "MnP4O12", "space_group": "P2_1", "property": "band gap", "method": {"name": "HSE06, without phonons or spin–orbit coupling", "program": "dft", "known_error": "In our tests on 44 magnetic insulators of 3d metals, HSE06 missed the measured gap, mostly an edge of absorption, by 0.7 eV on average, and was usually too wide."}, "notes": ["Excitations within a partly filled d shell can absorb light far below this gap.", "Coordinates of k are in the reciprocal axes of the conventional cell.", "The remaining notes are on the crystal's structure and ground state.", "r²SCAN+U can choose the wrong magnetic order, or give one to a crystal that really has none."], "caution": "The crystal's structure or ground state is in some doubt; see the notes after the results.", "structure": {"cell": {"a": 5.016, "b": 13.243, "c": 7.255, "beta": 101.57}, "sites": [["Mn", "2a", 0.0089, -0.002, 0.0137], ["P", "2a", 0.2758, 0.5924, 0.3627], ["P", "2a", 0.3847, 0.943, 0.4102], ["P", "2a", 0.4688, 0.3615, 0.9305], ["P", "2a", 0.4815, 0.1342, 0.9489], ["O", "2a", 0.1228, 0.5067, 0.2434], ["O", "2a", 0.1331, 0.9811, 0.2729], ["O", "2a", 0.1364, 0.686, 0.387], ["O", "2a", 0.1969, 0.3762, 0.9837], ["O", "2a", 0.2136, 0.1194, 0.009], ["O", "2a", 0.2831, 0.5766, 0.9345], ["O", "2a", 0.3521, 0.8927, 0.5813], ["O", "2a", 0.3038, 0.9255, 0.9622], ["O", "2a", 0.4421, 0.7492, 0.021], ["O", "2a", 0.4195, 0.541, 0.5538], ["O", "2a", 0.447, 0.3737, 0.7137], ["O", "2a", 0.4586, 0.1131, 0.7353]], "relaxed_in": "r²SCAN+U (U = 1.7 eV on Mn)", "starting_structure": "a calculated one from the Materials Project"}, "values": {"band_gap_eV": 2.69, "gap_type": "direct", "valence_top_at": "zone-boundary point k = (0.5, 0, 0)", "conduction_bottom_at": "zone-boundary point k = (0.5, 0, 0)", "least_direct_gap_eV": 2.69, "sizes_of_the_largest_moments_within_atomic_spheres_μB": {"Mn": 2.57}}, "ground_state": {"method": "r²SCAN+U", "program": "dft", "energy_above_hull_meV_per_atom": 41, "band_gap_eV": 1.5, "magnetic_order": "ferromagnetic", "kind_of_order_is_decided_in_this_method": false}, "notes_on_the_results": {"notes": ["Both edges belong to the majority spin.", "The remaining notes are on the crystal's structure and ground state.", "The crystal's relaxation moved far from the starting structure.", "Another structure of this formula, one from the Materials Project in space group Pbcn, lies 9 meV per atom below the crystal.", "The magnetic order is undecided, since the lowest states are too close to rank with confidence."]}, "run_times": {"this_property": ["HSE06 single point with band energies (34 atoms, 18 k-points, bands at 2 k-points, spin-polarised): 10 min on 16 vCPUs (Intel Xeon)."]}}